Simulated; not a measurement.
{"property": "core-level binding energies and their shifts (XPS)", "molecule": "NEt3", "molecule_name": "triethylamine", "structure_from": "One conformer of a single free molecule, which r²SCAN+rVV10 in our DFT code relaxed from the learned potential OrbMol's. Some such vapours are largely dimers, and some of these compounds may never have been made.", "definition": "A binding energy is the energy that takes one electron out of that atom's core shell, with the other electrons relaxed and the nuclei held, as in the main line of an X-ray photoelectron spectrum (XPS). It counts from the vacuum level. A shift is this line less the other, so that a positive one is a higher binding energy. Its initial-state part is the change in the depth of the shell's Kohn–Sham level without a hole, and its final-state part is the rest, which is negative where the hole is better screened. Satellites, multiplets and vibrations are left out.", "method": "Plane-wave PAW DFT in VASP 6.6.1, in r²SCAN, HSE06, RPBE and PBEsol, all on that one structure, with a cutoff of 450 eV, real-space projectors, Gaussian smearing of 0.05 eV and a cube 16 Å wide, with the Coulomb kernel cut off. The PAW files are C, N_GW and H. Each energy is the difference of two self-consistent total energies, with and without the hole (ΔSCF). The hole is spherical and has no spin, and the rest of the core is frozen. The runs have no spin. The electron leaves the molecule. With a hole the bands' fillings are held, with few or no empty bands, so VASP's warnings of too few bands and of their order are expected. The energy is minimised until a step gains under 3 meV, or for at most 40 steps (twice, if those still gain over 30), in PBEsol from the ground state's orbitals, and then in each other functional from the last one's. That aims at the state which grows out of the ground state, though where the hole pulls an empty level down, electrons can drift into it. Charges are Bader's, from critic2, and count the hole's own. They're only a rough guide to a shift, since a hole makes its atom's basin swell, and the border between two atoms of one element moves easily.", "scale": "The calculation gives only differences, so each functional is made to match one measured line of each element, which no shift depends on: C 1s at 290.84 eV in CH4 gas (as given by Wang and Chong, 2025); N 1s at 405.52 eV in NH3 gas (as given by Jana and Herbert, 2023).", "known_errors": "Our lab check was on free molecules. r²SCAN missed 90 measured shifts between two gases or two atoms of one by 0.14 eV on average, or 7% of their mean size (HSE06 by 0.16 eV, RPBE by 0.21 eV and PBEsol by 0.17 eV), and by 0.8 at most, and had the right sign in 86 of the 86 of 0.2 eV or more. That met our own marks. On the molecules by which we chose the PAW files, r²SCAN's shifts differed on average from those of all-electron PySCF, whose whole core relaxes, by 0.05 eV for C (1%; 10 molecules; 0.03 eV in the final-state part alone) and 0.04 eV for N (1%; 8 molecules; 0.02 eV in the final-state part alone). A line also depends on its structure: bonds 0.02 Å shorter moved one molecule's Hf 4f by 0.22 eV.", "lines": [{"line": "C 1s", "atom": "C1", "which_is": "C bonded to 3 H and C", "atoms_like_it_with_itself": 3, "bond_lengths_ang": {"H": [1.09, 1.09, 1.09], "C": [1.52]}, "binding_energy_eV": {"r²SCAN": 290.36, "HSE06": 290.37, "RPBE": 290.33, "PBEsol": 290.4}, "shifts": [{"from": "free CH4's C bonded to 4 H", "eV": {"r²SCAN": -0.48, "HSE06": -0.47, "RPBE": -0.51, "PBEsol": -0.44}, "initial-state_part_in_r²SCAN_eV": 0.16, "final-state_part_in_r²SCAN_eV": -0.64}], "in_r²SCAN": {"bader_charge_without_and_with_the_hole_e": [0.03, -1.1]}}, {"line": "C 1s", "atom": "C2", "which_is": "C bonded to 2 H, N and C", "atoms_like_it_with_itself": 3, "bond_lengths_ang": {"H": [1.09, 1.11], "N": [1.46], "C": [1.52]}, "binding_energy_eV": {"r²SCAN": 291.05, "HSE06": 291.08, "RPBE": 290.98, "PBEsol": 291.1}, "shifts": [{"from": "free CH4's C bonded to 4 H", "eV": {"r²SCAN": 0.21, "HSE06": 0.24, "RPBE": 0.14, "PBEsol": 0.26}, "initial-state_part_in_r²SCAN_eV": 1.09, "final-state_part_in_r²SCAN_eV": -0.88}], "in_r²SCAN": {"bader_charge_without_and_with_the_hole_e": [0.38, -0.75]}}, {"line": "N 1s", "atom": "N3", "which_is": "N bonded to 3 C", "atoms_like_it_with_itself": 1, "bond_lengths_ang": {"C": [1.46, 1.46, 1.46]}, "binding_energy_eV": {"r²SCAN": 404.17, "HSE06": 404.23, "RPBE": 404.15, "PBEsol": 404.34}, "shifts": [{"from": "free NH3's N bonded to 3 H", "eV": {"r²SCAN": -1.35, "HSE06": -1.29, "RPBE": -1.37, "PBEsol": -1.18}, "initial-state_part_in_r²SCAN_eV": 0.27, "final-state_part_in_r²SCAN_eV": -1.62}], "in_r²SCAN": {"bader_charge_without_and_with_the_hole_e": [-1.11, -1.12]}}], "agreement_of_the_functionals": {"shifts_whose_sign_they_agree_on": 3, "shifts_whose_sign_they_disagree_on": 0, "their_mean_span": "0.12 eV, or 18% of the shifts' mean size"}, "structure": {"about": "In Å. The atoms with lines are numbered.", "atoms": ["C1 0.00 0.00 0.00", "C2 1.31 0.31 0.71", "N3 1.78 1.67 0.47", "C 4.04 1.23 -0.45", "C 3.22 1.78 0.70", "C 1.04 2.64 1.29", "C 1.08 4.05 0.72", "H 3.86 0.17 -0.62", "H 5.11 1.35 -0.24", "H 3.80 1.76 -1.37", "H 3.50 1.28 1.65", "H 3.46 2.84 0.83", "H 1.20 0.12 1.80", "H 2.07 -0.38 0.35", "H -0.81 0.65 0.33", "H -0.30 -1.03 0.19", "H 0.12 0.13 -1.08", "H 1.41 2.63 2.33", "H 0.00 2.31 1.33", "H 0.50 4.72 1.35", "H 0.66 4.06 -0.29", "H 2.10 4.44 0.66"]}, "run_times": ["the ground state of a molecule in VASP, in PBEsol and then RPBE and then r²SCAN and then HSE06 (22 atoms): 139 s on 16 vCPUs (Intel Xeon).", "a core hole of a molecule in VASP, in PBEsol and then RPBE and then r²SCAN and then HSE06, 3 runs (22 atoms): 144 to 201 s each on 16 vCPUs (AMD EPYC)."]}